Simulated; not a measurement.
{"formula": "C12H6Br4O4S", "space_group": "C2/c", "property": "electric field gradients and quadrupole couplings", "method": {"name": "r²SCAN+rVV10", "program": "dft", "known_error": "In our tests on 74 crystals, 83 quadrupole couplings of various elements lay typically 10% from the measured ones, and within 25% four times in five, though small ones can be far off."}, "notes": ["The gradients are for atoms at rest. Vzz is the tensor's principal value of largest size. A coupling is the size of eQVzz/h, for the isotope's tabulated quadrupole moment Q (Stone, IAEA, INDC(NDS)-0833, 2021). A site's number counts its element's sites in the structure's order.", "Our tests had no ²H. Where water or a CH₃, NH₃ or NH₄ group turns, a measured coupling is an average, and can be far smaller.", "The remaining notes are on the crystal's structure and ground state.", "In a crystal of molecules, the gap in r²SCAN+rVV10 was typically 35 to 45% narrower than by G₀W₀ in our tests."], "caution": "Some of these results are doubtful; see the notes after them.", "structure": {"cell": {"a": 13.496, "b": 11.929, "c": 9.104, "beta": 92.34}, "sites": [["C", "8f", 0.0732, 0.2035, 0.4316], ["C", "8f", 0.0938, 0.2741, 0.3148], ["C", "8f", 0.1432, 0.1252, 0.4768], ["C", "8f", 0.1828, 0.2676, 0.2437], ["C", "8f", 0.2344, 0.115, 0.4084], ["C", "8f", 0.2482, 0.3114, 0.7081], ["H", "8f", 0.0031, 0.208, 0.4851], ["H", "8f", 0.1433, 0.4698, 0.5997], ["H", "8f", 0.1973, 0.3221, 0.1519], ["O", "8f", 0.0372, 0.4273, 0.1265], ["O", "8f", 0.2034, 0.4641, 0.5434], ["S", "4e", 0, 0.3664, 0.25], ["Br", "8f", 0.1164, 0.0276, 0.6328], ["Br", "8f", 0.1281, 0.3276, 0.805]], "relaxed_in": "r²SCAN+rVV10", "starting_structure": "a measured one from the Crystallography Open Database"}, "values": {"sites": {"C1": {"Vzz_1e21_V_per_m2": 2.55, "asymmetry": 0.23}, "C2": {"Vzz_1e21_V_per_m2": -1.64, "asymmetry": 0.49}, "C3": {"Vzz_1e21_V_per_m2": 2.74, "asymmetry": 0.92}, "C4": {"Vzz_1e21_V_per_m2": 2.67, "asymmetry": 0.35}, "C5": {"Vzz_1e21_V_per_m2": -2.57, "asymmetry": 0.13}, "C6": {"Vzz_1e21_V_per_m2": 2.91, "asymmetry": 0.72}, "H1": {"Vzz_1e21_V_per_m2": 2.84, "asymmetry": 0.08, "isotope": "2H", "quadrupole_coupling_size_MHz": 0.196, "highest_NQR_line_MHz": 0.151}, "H2": {"Vzz_1e21_V_per_m2": 3.57, "asymmetry": 0.11, "isotope": "2H", "quadrupole_coupling_size_MHz": 0.247, "highest_NQR_line_MHz": 0.192}, "H3": {"Vzz_1e21_V_per_m2": 2.81, "asymmetry": 0.07, "isotope": "2H", "quadrupole_coupling_size_MHz": 0.194, "highest_NQR_line_MHz": 0.149}, "O1": {"Vzz_1e21_V_per_m2": 12.0, "asymmetry": 0.18, "isotope": "17O", "quadrupole_coupling_size_MHz": 7.46, "highest_NQR_line_MHz": 2.22}, "O2": {"Vzz_1e21_V_per_m2": 15.2, "asymmetry": 0.52, "isotope": "17O", "quadrupole_coupling_size_MHz": 9.4, "highest_NQR_line_MHz": 2.69}, "S": {"Vzz_1e21_V_per_m2": -1.08, "asymmetry": 0.1, "isotope": "33S", "quadrupole_coupling_size_MHz": 1.81, "highest_NQR_line_MHz": 0.905}, "Br1": {"Vzz_1e21_V_per_m2": 78.8, "asymmetry": 0.16, "Vzz_axis": "towards a neighbouring C", "isotope": "79Br", "quadrupole_coupling_size_MHz": 588, "highest_NQR_line_MHz": 295}, "Br2": {"Vzz_1e21_V_per_m2": 76.8, "asymmetry": 0.03, "Vzz_axis": "towards a neighbouring C", "isotope": "79Br", "quadrupole_coupling_size_MHz": 573, "highest_NQR_line_MHz": 287}}}, "ground_state": {"method": "r²SCAN+rVV10", "program": "dft", "energy_above_hull_meV_per_atom": 265, "magnetic_order": "none"}, "notes_on_the_results": {"notes": ["By Löwdin's projections, Br1's p orbital along the axis of Vzz holds 1.18 electrons, and the two across it 1.94 each on average; Br2's p orbital along the axis of Vzz holds 1.18 electrons, and the two across it 1.93 each on average. These counts move charge from anions to cations, so they compare only between sites with like neighbours, and to about 0.03 electron. In our tests such counts followed large changes of a gradient, but not always those of about 10%.", "Where the asymmetry is near 1, Vzz's sign and axis say little."]}, "run_times": {"this_property": ["r²SCAN+rVV10 single point with electric field gradients (54 atoms, 48 k-points): 24 s on 16 vCPUs (AMD EPYC).", "r²SCAN+rVV10 single point (54 atoms, 48 k-points): 27 s on 16 vCPUs (AMD EPYC).", "Together these used 14 vCPU-minutes."]}}